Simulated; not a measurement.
{"formula": "Cu3Au2", "space_group": "Immm", "property": "Mössbauer parameters", "of": {"nucleus": "197Au"}, "method": {"name": "r²SCAN", "program": "dft", "known_error": "Those of linear gold(I) were 11 to 38% too small, and those of square-planar gold(III) up to 1.9 mm/s off, most of all where the measured one is near zero."}, "notes": ["Spin–orbit coupling is left out, which can move the gradients at and beside Au. In our tests it moved some heavy elements' by next to nothing, and Bi's in Bi₂Se₃ by over half.", "Where the asymmetry is near 1, the signs and Vzz's axis say little."], "structure": {"cell": {"a": 2.765, "b": 3.442, "c": 14.77}, "sites": [["Cu", "2a", 0, 0, 0], ["Cu", "4i", 0, 0, 0.4158], ["Au", "4i", 0, 0, 0.185]], "relaxed_in": "r²SCAN", "starting_structure": "a calculated one from the Alexandria database"}, "values": {"sites": {"Au": {"isomer_shift_mm_per_s": null, "quadrupole_splitting_mm_per_s": -1.12, "Vzz_1e21_V_per_m2": -9.38, "asymmetry": 0.9, "Vzz_axis": "along a (towards a neighbouring Au)"}}}, "ground_state": {"method": "r²SCAN", "program": "dft", "energy_above_hull_meV_per_atom": 39, "magnetic_order": "none"}, "notes_on_the_results": {"notes": ["The parameters are for atoms at rest. Velocities are for the γ ray of 77.3 keV. The splitting has the sign of eQVzz, for the ground level's tabulated quadrupole moment Q of +547 mb (Stone, IAEA, INDC(NDS)-0833, 2021).", "At Au the isomer shift comes out as +1.17 mm/s.", "At Au, a coarser mesh of k-points changes the quadrupole splitting by 0.06 mm/s.", "By Löwdin's projections in the DFT code, Au's d orbitals hold 9.76 electrons, and dxy + dx²−y² − (dxz + dyz)/2 − dz² is +0.02, with z along the axis of Vzz. These counts move charge from anions to cations, so they compare only between sites with like neighbours, and to about 0.03 electron. A positive imbalance makes Vzz more positive, but uneven p orbitals, which aren't counted, often outweigh it.", "The isomer shift is against a source in Pt, from the density at the nucleus by a straight line that is fitted to the measured shifts of 12 sites. It misses those by nearly a fifth of their range, so the shift isn't given as a value.", "The remaining notes are on the crystal's structure and ground state.", "Another structure of this formula, one from OQMD in space group P4/m, lies 30 meV per atom below the crystal."]}, "run_times": {"this_property": ["r²SCAN single point with electric field gradients (5 atoms, 5,760 k-points): 1.9 min on 4 vCPUs (Intel Xeon).", "r²SCAN single point with electric field gradients on a coarser k-mesh as a check (5 atoms, 3,125 k-points): 34 s on 4 vCPUs (Intel Xeon).", "r²SCAN single point (5 atoms, 1,296 k-points): 40 s on 4 vCPUs (Intel Xeon).", "Together these used 12 vCPU-minutes."]}}